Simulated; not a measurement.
{"formula": "Sn6Se5S", "space_group": "C2/m", "property": "band gap", "method": {"name": "HSE06, without phonons or spin–orbit coupling, but for the values that name the coupling", "program": "dft", "known_error": "In our tests HSE06 closed several narrow gaps, of up to 0.3 eV, and an optical one of 0.75 eV. A zero can also be false where the real crystal has a lower symmetry."}, "notes": ["The calculation keeps the crystal's symmetry, so it could miss a gap that needs orbitals or charges to order, or atoms to pair.", "The change that spin–orbit coupling makes to the gap is from HSE06 made self-consistent with it.", "A gap that the coupling opens usually lies between inverted bands.", "The remaining notes are on the crystal's structure and ground state.", "The ground state's two gaps alone don't show whether spin–orbit coupling has inverted the bands."], "caution": "The crystal's structure or ground state is in some doubt; see the notes after the results.", "values": {"band_gap_eV": 0.0, "band_gap_with_spin_orbit_eV": 0.18}, "structure": {"cell": {"a": 7.289, "b": 12.637, "c": 7.292, "beta": 109.5}, "sites": [["Sn", "4i", 0.2554, 0, 0.7449], ["Sn", "8j", 0.246, 0.3364, 0.7475], ["Se", "2a", 0, 0, 0], ["Se", "4g", 0, 0.33, 0], ["Se", "4h", 0, 0.1654, 0.5], ["S", "2d", 0, 0.5, 0.5]], "relaxed_in": "r²SCAN+rVV10", "starting_structure": "a calculated one from the Alexandria database"}, "ground_state": {"method": "r²SCAN+rVV10", "program": "dft", "energy_above_hull_meV_per_atom": 54, "band_gap_eV": 0.0, "band_gap_with_spin_orbit_eV": 0.17, "magnetic_order": "none"}, "notes_on_the_results": {"notes": ["The bands touch, cross or nearly do, so any gap is under 0.05 eV.", "The band edges aren't followed once the gap has closed, so how far the bands overlap or have crossed is unknown.", "The remaining notes are on the crystal's structure and ground state.", "The ground state's bands, in r²SCAN+rVV10, touch or overlap only slightly, and that functional can close a real gap."]}, "run_times": {"this_property": ["HSE06 single point with band energies, 4 runs (12 atoms, 60 k-points): from 57 s (bands at 9 k-points) to 88 s (bands at 14 k-points) on 16 vCPUs (AMD EPYC), summing to 4.9 min.", "HSE06+SOC single point with band energies, 4 runs (12 atoms, 60 k-points): from 11 min (bands at 3 k-points) to 14 min (bands at 15 k-points) on 16 vCPUs (AMD EPYC), summing to 53 min.", "Together these used 15 vCPU-hours."]}}